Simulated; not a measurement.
{"material": "amorphous Zr₀.₉Si₀.₁O₂ on monolayer MoS₂", "family": "amorphous insulators on monolayer channels", "design": {"channel": "MoS2", "host": "Zr", "guest": "Si", "share": 0.1, "nitrogen": 0}, "what": "one periodic stack of amorphous Zr₀.₉Si₀.₁O₂ and monolayer MoS₂, with two interfaces", "formula": "Mo12Zr33H8O78S24Si4", "method": "A stack is periodic, with one perfect trigonal prismatic sheet of 12 formula units between the two faces of a film of the insulator. The film was melted and quenched alone by the learned potential PET-MAD, with every mass set to 25 u, and four hydrogens on each face, which extra anions balance (two H₂O in an oxide). Restraints kept it within 21 Å, the anions apart, and each hydrogen on an anion near its face. That potential, with D3's dispersion, laid the sheet on the film and set the stack's height. Then r²SCAN+rVV10 relaxed its atoms for up to about eight steps at Γ, and r²SCAN at one other k-point lined up the sheet and the film's middle by the potentials at their atoms. The insulator's edges are medians over 6 cells of the glass alone, which PET-MAD quenched and r²SCAN relaxed. They are from PBE0 with 1/ε∞ of exact exchange, in one snapshot of PET-MAD's zero-point and 300 K vibrations. The sheet is cut from the 2H crystal, as r²SCAN+rVV10 relaxes that. Its edges are the free sheet's in HSE06, each moved as spin–orbit coupling moves r²SCAN's. The code is our DFT code, but for the crystal, the spin–orbit shifts and the glass's ε∞, which are VASP's.", "check_against_measurements": {"summary": "This method failed its check, against 20 barriers for holes by photoemission on MoS₂ and WS₂ of one or more layers. A change of insulator was 1.31 eV off (root mean square), where 0.5 was allowed and predicting no change gives 1.28. The values were 1.0 eV off, and the worst, one each of TiO₂ and ZnO, 2.5 eV. Three changes of channel on silica were 0.95 eV off, against 0.57. Six conduction edges by internal photoemission were from 0.4 eV too low to 1.4 eV too high. These figures are from before hydrogen was tethered to the anions in the melt. The channel's gap, which the barrier for electrons subtracts, is unchecked, as are the density, the permittivity and the bonds.", "properties": {}}, "caveats": ["The barriers rest on the dipoles of the film's faces, which the potential and the assumed amount of hydrogen set, and the standard errors leave that out. The potential feels no long-range field, and nothing keeps a film unpolarised. So a stack's barriers are for the film's middle, between faces whose own can differ by 2 eV. An insulator that is grown on a sheet may meet it quite differently, and its screening of the sheet's gap isn't included.", "A stack has a gap if r²SCAN gives it over 0.3 eV at its one k-point. The others are averaged in, and the mean is unsound if they are the majority.", "By our own rule, a cell is partly crystallised if its cations' strongest Bragg peak is over half a perfect crystal's. Glassy ones have 0.15 to 0.4 of it, and some lie between.", "The hybrid's gaps of these glasses can miss those of real films by about 2 eV either way. Silica's is 9.9 eV against a measured 8.9 (Afanas'ev and Stesmans, 2000).", "The quick quench leaves defects in some films, such as molecules of water, or silicon with under four anions."], "against_photoemission": "This very pair wasn't compared. In the check's ZrO₂ on monolayer MoS₂, the barrier for holes is 1.51 eV below one group's measured value. In the check's ZrO₂ on multilayer MoS₂, the barrier for holes is 0.23 eV above one group's measured value. Those two groups' measurements conflict by about 1.7 eV, once the calculated change with thickness is allowed for. This design may miss by another amount.", "this_stack": {"electron_barrier_ev": 1.798, "hole_barrier_ev": 1.814, "r2scan_gap_at_one_k_point_ev": 2.129}, "mean_of_all_stacks": {"electron_barrier_ev": 1.782, "hole_barrier_ev": 1.828, "percent_with_a_gap": 100.0}, "partly_crystallised": false, "strongest_bragg_peak_of_the_cations": 0.241, "closest_pair_across_without_hydrogen": {"atoms": "S–O", "angstrom": 2.9}, "hydrogens_on_no_anion": 0, "oxygens_with_two_or_more_hydrogens": 1, "silicons_with_under_four_anions": 0, "quench_ps": 14.7, "structure_from_learned_potential": {"lattice_angstrom": [[11.0, 0.0, 0.0], [-5.5, 9.526, 0.0], [0.0, 0.0, 25.429]], "sites_fractional": [["Mo", 0.1529, 0.6737, 0.0503], ["S", 0.8181, 0.3423, 0.9908], ["S", 0.8196, 0.341, 0.1117], ["Mo", 0.3199, 0.0072, 0.0503], ["S", 0.9851, 0.6728, 0.9897], ["S", 0.9864, 0.6748, 0.1116], ["Mo", 0.1531, 0.1744, 0.0504], ["S", 0.8195, 0.84, 0.9888], ["S", 0.8194, 0.8412, 0.1111], ["Mo", 0.32, 0.5078, 0.0504], ["S", 0.9873, 0.1742, 0.989], ["S", 0.9843, 0.1744, 0.1104], ["Mo", 0.4862, 0.8401, 0.0501], ["S", 0.1533, 0.5074, 0.9891], ["S", 0.1532, 0.5076, 0.1114], ["Mo", 0.4867, 0.3414, 0.0507], ["S", 0.153, 0.0078, 0.9894], ["S", 0.1528, 0.007, 0.1113], ["Mo", 0.6525, 0.6738, 0.0503], ["S", 0.3203, 0.3412, 0.9895], ["S", 0.3196, 0.3416, 0.1116], ["Mo", 0.8191, 0.0068, 0.0496], ["S", 0.4863, 0.6738, 0.9891], ["S", 0.4864, 0.6747, 0.1113], ["Mo", 0.652, 0.1733, 0.0507], ["S", 0.3196, 0.8405, 0.9891], ["S", 0.3202, 0.8407, 0.1113], ["Mo", 0.8184, 0.5083, 0.0511], ["S", 0.4864, 0.1748, 0.9895], ["S", 0.4859, 0.1742, 0.1117], ["Mo", 0.9858, 0.8403, 0.0502], ["S", 0.6526, 0.5074, 0.9896], ["S", 0.6523, 0.5084, 0.1119], ["Mo", 0.9865, 0.3413, 0.0501], ["S", 0.6525, 0.0074, 0.989], ["S", 0.6528, 0.0065, 0.1112], ["O", 0.6204, 0.3424, 0.4298], ["O", 0.1119, 0.7032, 0.4389], ["Zr", 0.5481, 0.6512, 0.7675], ["O", 0.9844, 0.5506, 0.6485], ["O", 0.781, 0.6189, 0.3354], ["O", 0.1694, 0.5045, 0.7236], ["O", 0.412, 0.8899, 0.3953], ["O", 0.7156, 0.6128, 0.5588], ["Zr", 0.3807, 0.5719, 0.5073], ["O", 0.4867, 0.5648, 0.6925], ["O", 0.4286, 0.7265, 0.331], ["O", 0.9466, 0.0676, 0.8496], ["O", 0.9938, 0.9068, 0.7802], ["O", 0.7408, 0.6495, 0.7622], ["Zr", 0.7921, 0.2596, 0.5051], ["O", 0.3296, 0.8432, 0.7997], ["O", 0.0915, 0.4667, 0.371], ["O", 0.0679, 0.5315, 0.8266], ["O", 0.9636, 0.2098, 0.6531], ["O", 0.1823, 0.372, 0.5075], ["O", 0.8877, 0.9564, 0.6963], ["Zr", 0.5436, 0.9476, 0.7552], ["Zr", 0.9755, 0.7735, 0.3283], ["O", 0.3331, 0.9697, 0.4862], ["Zr", 0.7994, 0.489, 0.6068], ["O", 0.4548, 0.1184, 0.5907], ["Zr", 0.5694, 0.1544, 0.657], ["O", 0.4252, 0.733, 0.7304], ["Zr", 0.0101, 0.1059, 0.3026], ["O", 0.5656, 0.394, 0.6232], ["O", 0.8429, 0.6246, 0.4586], ["Zr", 0.4764, 0.0826, 0.425], ["Zr", 0.1152, 0.6208, 0.5779], ["O", 0.4797, 0.4236, 0.7776], ["Si", 0.3353, 0.2508, 0.3549], ["O", 0.6853, 0.8716, 0.4169], ["Zr", 0.8921, 0.8217, 0.5672], ["Zr", 0.4545, 0.9192, 0.5419], ["O", 0.9663, 0.9127, 0.2839], ["Si", 0.2105, 0.9581, 0.5237], ["Zr", 0.1431, 0.3633, 0.4233], ["Zr", 0.2343, 0.8932, 0.6617], ["O", 0.3001, 0.5772, 0.4373], ["Zr", 0.6506, 0.4883, 0.4875], ["O", 0.4187, 0.9804, 0.7003], ["O", 0.2226, 0.2754, 0.614], ["O", 0.9762, 0.4228, 0.5463], ["O", 0.6815, 0.0568, 0.6954], ["Zr", 0.3195, 0.5914, 0.6647], ["O", 0.9699, 0.0379, 0.5897], ["O", 0.0001, 0.8489, 0.3997], ["Zr", 0.0552, 0.2858, 0.5721], ["O", 0.113, 0.8303, 0.8758], ["O", 0.227, 0.1053, 0.5377], ["O", 0.0524, 0.8625, 0.5002], ["Zr", 0.8836, 0.3541, 0.8187], ["O", 0.544, 0.8099, 0.5083], ["O", 0.7702, 0.302, 0.6411], ["O", 0.4845, 0.3533, 0.3255], ["O", 0.9028, 0.2879, 0.44], ["O", 0.2728, 0.7359, 0.6405], ["O", 0.982, 0.276, 0.282], ["O", 0.7261, 0.8167, 0.614], ["O", 0.8527, 0.4309, 0.7418], ["Zr", 0.5976, 0.6006, 0.624], ["O", 0.1143, 0.7979, 0.7279], ["O", 0.3546, 0.1313, 0.3856], ["O", 0.0167, 0.188, 0.3752], ["O", 0.8394, 0.1522, 0.5566], ["O", 0.9258, 0.242, 0.7636], ["O", 0.3077, 0.1, 0.801], ["O", 0.0408, 0.8845, 0.6441], ["O", 0.7281, 0.3981, 0.8334], ["Zr", 0.6005, 0.9169, 0.36], ["O", 0.7119, 0.3774, 0.5348], ["Zr", 0.6733, 0.4224, 0.354], ["O", 0.6365, 0.1136, 0.806], ["O", 0.4225, 0.5879, 0.5937], ["O", 0.7907, 0.359, 0.3224], ["Zr", 0.6788, 0.4382, 0.7659], ["O", 0.545, 0.2633, 0.7205], ["Zr", 0.9662, 0.3818, 0.6902], ["O", 0.2941, 0.693, 0.5343], ["Zr", 0.2243, 0.6786, 0.381], ["O", 0.2285, 0.8731, 0.5742], ["O", 0.6798, 0.8735, 0.7752], ["O", 0.3994, 0.6051, 0.8208], ["Si", 0.6655, 0.8019, 0.4738], ["O", 0.2848, 0.1117, 0.6714], ["O", 0.9588, 0.6665, 0.5683], ["Zr", 0.2516, 0.6335, 0.791], ["O", 0.8101, 0.8626, 0.5047], ["O", 0.5797, 0.6295, 0.467], ["Zr", 0.916, 0.0522, 0.7748], ["O", 0.4502, 0.4045, 0.5223], ["Zr", 0.9162, 0.7841, 0.7134], ["O", 0.1436, 0.4623, 0.6202], ["O", 0.7808, 0.0371, 0.3208], ["O", 0.3002, 0.3383, 0.3978], ["O", 0.5815, 0.9807, 0.6037], ["O", 0.6486, 0.1188, 0.3815], ["Zr", 0.3465, 0.2331, 0.7455], ["O", 0.1377, 0.181, 0.7358], ["Zr", 0.7765, 0.0206, 0.6273], ["O", 0.5959, 0.0863, 0.4934], ["Zr", 0.8629, 0.2458, 0.3574], ["O", 0.2139, 0.1801, 0.3113], ["Si", 0.9991, 0.7537, 0.4481], ["O", 0.883, 0.254, 0.8844], ["Zr", 0.1709, 0.8981, 0.8049], ["Zr", 0.0902, 0.0995, 0.6599], ["O", 0.7834, 0.6246, 0.6616], ["O", 0.0744, 0.1359, 0.216], ["Zr", 0.3838, 0.2615, 0.5802], ["O", 0.1292, 0.73, 0.3256], ["H", 0.4334, 0.6515, 0.3135], ["H", 0.1549, 0.224, 0.2058], ["H", 0.9362, 0.2883, 0.252], ["H", 0.0925, 0.063, 0.204], ["H", 0.9275, 0.1298, 0.8715], ["H", 0.0557, 0.7423, 0.8932], ["H", 0.5914, 0.123, 0.8369], ["H", 0.8389, 0.2507, 0.9173]]}, "structure_after_r2scan": {"lattice_angstrom": [[11.0, 0.0, 0.0], [-5.5, 9.526, 0.0], [0.0, 0.0, 25.429]], "sites_fractional": [["Mo", 0.1274, 0.6803, 0.0445], ["S", 0.7932, 0.3486, 0.9841], ["S", 0.7936, 0.347, 0.1065], ["Mo", 0.294, 0.0133, 0.0445], ["S", 0.9591, 0.6793, 0.9837], ["S", 0.9609, 0.6808, 0.1061], ["Mo", 0.1273, 0.1801, 0.0453], ["S", 0.7938, 0.8471, 0.983], ["S", 0.7937, 0.8471, 0.1061], ["Mo", 0.2935, 0.5137, 0.0446], ["S", 0.9626, 0.1804, 0.9841], ["S", 0.9593, 0.1806, 0.106], ["Mo", 0.4604, 0.8469, 0.0445], ["S", 0.1267, 0.5131, 0.9829], ["S", 0.127, 0.5139, 0.106], ["Mo", 0.4604, 0.347, 0.045], ["S", 0.1272, 0.0141, 0.9833], ["S", 0.1274, 0.0126, 0.1061], ["Mo", 0.627, 0.6804, 0.0446], ["S", 0.2935, 0.3465, 0.9836], ["S", 0.2939, 0.3476, 0.1065], ["Mo", 0.794, 0.0136, 0.0446], ["S", 0.4602, 0.68, 0.9831], ["S", 0.4602, 0.6806, 0.1059], ["Mo", 0.627, 0.1806, 0.0449], ["S", 0.2941, 0.8469, 0.9829], ["S", 0.294, 0.8466, 0.1059], ["Mo", 0.7929, 0.5138, 0.0453], ["S", 0.4606, 0.1806, 0.9832], ["S", 0.4602, 0.1799, 0.1061], ["Mo", 0.9603, 0.8471, 0.0446], ["S", 0.6267, 0.5135, 0.9834], ["S", 0.6265, 0.514, 0.1065], ["Mo", 0.9603, 0.3473, 0.0447], ["S", 0.6277, 0.0144, 0.9831], ["S", 0.627, 0.0134, 0.1059], ["O", 0.628, 0.3391, 0.4327], ["O", 0.1185, 0.6977, 0.4403], ["Zr", 0.5588, 0.6523, 0.7702], ["O", 0.9936, 0.5507, 0.6512], ["O", 0.7977, 0.6231, 0.335], ["O", 0.1788, 0.503, 0.7266], ["O", 0.4227, 0.8872, 0.3975], ["O", 0.7254, 0.6098, 0.5614], ["Zr", 0.3881, 0.5696, 0.5096], ["O", 0.4977, 0.5665, 0.6947], ["O", 0.4353, 0.7211, 0.3328], ["O", 0.9545, 0.0683, 0.8518], ["O", 0.0017, 0.9055, 0.7816], ["O", 0.751, 0.6519, 0.7645], ["Zr", 0.8006, 0.2578, 0.507], ["O", 0.335, 0.8393, 0.8017], ["O", 0.1016, 0.4641, 0.3728], ["O", 0.076, 0.5269, 0.8298], ["O", 0.9717, 0.2074, 0.655], ["O", 0.1903, 0.3699, 0.5101], ["O", 0.8951, 0.9547, 0.6982], ["Zr", 0.5501, 0.9468, 0.7576], ["Zr", 0.9918, 0.777, 0.328], ["O", 0.3416, 0.9702, 0.4875], ["Zr", 0.8086, 0.4866, 0.6094], ["O", 0.4603, 0.1109, 0.5939], ["Zr", 0.5796, 0.1529, 0.6593], ["O", 0.434, 0.7313, 0.7335], ["Zr", 0.0233, 0.1106, 0.303], ["O", 0.5726, 0.3891, 0.6255], ["O", 0.8479, 0.6198, 0.458], ["Zr", 0.4853, 0.0805, 0.4262], ["Zr", 0.1232, 0.619, 0.5803], ["O", 0.4897, 0.4242, 0.7784], ["Si", 0.3471, 0.2535, 0.3568], ["O", 0.6922, 0.8645, 0.4176], ["Zr", 0.9008, 0.8199, 0.5687], ["Zr", 0.4628, 0.9174, 0.5438], ["O", 0.9848, 0.9195, 0.2845], ["Si", 0.2168, 0.9534, 0.5249], ["Zr", 0.1501, 0.3598, 0.4257], ["Zr", 0.2448, 0.8945, 0.6622], ["O", 0.3085, 0.574, 0.4397], ["Zr", 0.6569, 0.4835, 0.4905], ["O", 0.4262, 0.9799, 0.7026], ["O", 0.2299, 0.274, 0.6159], ["O", 0.9838, 0.4216, 0.5488], ["O", 0.6885, 0.054, 0.6973], ["Zr", 0.3292, 0.5917, 0.6673], ["O", 0.976, 0.0352, 0.5916], ["O", 0.011, 0.8467, 0.4002], ["Zr", 0.0634, 0.2849, 0.5743], ["O", 0.117, 0.8259, 0.8759], ["O", 0.2309, 0.0978, 0.5423], ["O", 0.0591, 0.8578, 0.5009], ["Zr", 0.8903, 0.3542, 0.8204], ["O", 0.5517, 0.8082, 0.5093], ["O", 0.7805, 0.3001, 0.6436], ["O", 0.4979, 0.3636, 0.3296], ["O", 0.9141, 0.2852, 0.4425], ["O", 0.2819, 0.7353, 0.643], ["O", 0.9892, 0.2781, 0.2844], ["O", 0.7354, 0.8124, 0.6166], ["O", 0.863, 0.4305, 0.7437], ["Zr", 0.6053, 0.5964, 0.626], ["O", 0.1245, 0.8001, 0.7291], ["O", 0.3686, 0.1308, 0.384], ["O", 0.0267, 0.1874, 0.3763], ["O", 0.8475, 0.1514, 0.5589], ["O", 0.9323, 0.2392, 0.7655], ["O", 0.3184, 0.1006, 0.8021], ["O", 0.0496, 0.8834, 0.6454], ["O", 0.7352, 0.3989, 0.8337], ["Zr", 0.6087, 0.9127, 0.3607], ["O", 0.7197, 0.374, 0.5378], ["Zr", 0.6867, 0.4295, 0.3577], ["O", 0.6342, 0.1122, 0.808], ["O", 0.4304, 0.5855, 0.5966], ["O", 0.797, 0.3571, 0.327], ["Zr", 0.689, 0.4407, 0.7657], ["O", 0.5542, 0.2621, 0.7223], ["Zr", 0.9766, 0.3805, 0.6923], ["O", 0.3026, 0.6901, 0.5369], ["Zr", 0.2347, 0.6755, 0.3826], ["O", 0.2355, 0.8676, 0.5748], ["O", 0.6889, 0.8768, 0.7781], ["O", 0.4103, 0.6055, 0.8239], ["Si", 0.6722, 0.7979, 0.4752], ["O", 0.2941, 0.1132, 0.6723], ["O", 0.9675, 0.6652, 0.5709], ["Zr", 0.2605, 0.6304, 0.7943], ["O", 0.8169, 0.8581, 0.5063], ["O", 0.5866, 0.6252, 0.4699], ["Zr", 0.9228, 0.05, 0.7766], ["O", 0.458, 0.3999, 0.5258], ["Zr", 0.9255, 0.7834, 0.7145], ["O", 0.1512, 0.4604, 0.6235], ["O", 0.791, 0.0358, 0.3228], ["O", 0.3073, 0.3318, 0.4019], ["O", 0.5905, 0.9764, 0.6051], ["O", 0.6589, 0.1137, 0.3848], ["Zr", 0.3559, 0.2337, 0.7468], ["O", 0.1457, 0.1785, 0.7373], ["Zr", 0.7845, 0.017, 0.6295], ["O", 0.6045, 0.0853, 0.4956], ["Zr", 0.87, 0.2418, 0.3599], ["O", 0.2278, 0.1881, 0.3118], ["Si", 0.0057, 0.7488, 0.4485], ["O", 0.8723, 0.2466, 0.8863], ["Zr", 0.1803, 0.899, 0.8057], ["Zr", 0.0976, 0.0981, 0.6615], ["O", 0.7889, 0.6177, 0.6655], ["O", 0.076, 0.1391, 0.2145], ["Zr", 0.3897, 0.256, 0.5835], ["O", 0.1441, 0.7309, 0.3271], ["H", 0.4393, 0.6447, 0.316], ["H", 0.1522, 0.2278, 0.2023], ["H", 0.9437, 0.293, 0.2549], ["H", 0.0962, 0.0677, 0.2024], ["H", 0.935, 0.1315, 0.8727], ["H", 0.0498, 0.7378, 0.8913], ["H", 0.5808, 0.1384, 0.8307], ["H", 0.7864, 0.1908, 0.9053]]}, "definitions": "The barrier for holes is the channel's valence edge less the insulator's, and that for electrons is the insulator's conduction edge less the channel's. By our own rule, the glass's valence edge passes over one filled level for every 20 anions, which in oxides usually puts it 0.2 to 0.7 eV under the highest, and with nitrogen can put it further. Its conduction edge passes over up to as many empty levels that are spread over fewer than ten atoms.", "run_times": ["r²SCAN and HSE06 on the channel in our DFT code, 2 runs (3 to 12 atoms): 8 to 30 s each on 16 vCPUs (AMD EPYC, Intel Xeon).", "melt, quench and vibrations of the glass with PET-MAD, 6 runs (99 atoms): 1,009 to 1,249 s each on 4 vCPUs (Intel Xeon).", "r²SCAN relaxation of the glass in our DFT code, 6 runs (99 atoms): 98 to 351 s each on 16 vCPUs (AMD EPYC, Intel Xeon).", "levels of the glass in our DFT code, once with HSE06 and twice with dielectric-dependent PBE0, 6 runs (99 atoms): 183 to 368 s each on 16 vCPUs (AMD EPYC).", "melt and quench of the film with PET-MAD, 16 runs (123 atoms): 1,449 to 3,021 s each on 4 vCPUs (AMD EPYC).", "relaxation of the sheet on the film with PET-MAD and D3, 16 runs (159 atoms): 525 to 698 s each on 4 vCPUs (AMD EPYC).", "r²SCAN+rVV10 relaxation of the stack in our DFT code, 16 runs (159 atoms): 65 to 202 s each on 16 vCPUs (AMD EPYC, Intel Xeon)."]}